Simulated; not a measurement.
{"formula": "Mg2InN", "space_group": "R-3m", "property": "optical response and colour of a metal", "method": {"name": "r²SCAN", "program": "dft", "known_error": "In our tests on 21 metals, its reflectance near 633 nm missed the measured one by 4 percentage points in the median, but by 19 to 28 in copper, TiN and AuAl₂, and in an earlier test by 38 in VN."}, "notes": ["The spectrum is that of independent particles, without local fields or spin–orbit coupling. The free electrons' damping isn't calculated, but taken as 0.1 eV. The transitions between bands are smeared by 0.1 eV, and their lifetimes, which would smooth peaks and dips, are left out.", "The lowest plasmon is taken as the first energy at which ε₁ rises through zero with an ε₂ under 2, or under 5 if that zero is sharp. The strongest peak of energy loss can lie far higher."], "values": {"unscreened_plasma_energy_of_free_electrons_eV": 5.12, "least_unscreened_plasma_energy_over_polarisations_eV": 1.87, "polarisation_of_plasmon_and_onset": "across c", "lowest_plasmon_eV": 5.37, "interband_onset_eV": null, "reflectance_percent": {"450 nm": 60, "550 nm": 67, "633 nm": 69, "650 nm": 69}, "permittivity_at_633_nm": {"ε1": -7.0, "ε2": 4.0}, "interband_ε2": {"0.5 eV": 49, "0.75 eV": 58, "1 eV": 39, "1.25 eV": 13, "1.5 eV": 7.6, "2 eV": 3.4, "3 eV": 9.0, "5 eV": 4.3}, "plasmonic_quality_−ε1/ε2_at_633_nm": 1.8, "colour_CIELAB": {"L*": 85, "a*": 0, "b*": 6, "C*": 6}, "sunlight_absorbed_by_an_opaque_piece_percent": 34, "daylight_through_a_10_nm_film_percent": 39, "width_of_hyperbolic_range_eV": 1.86, "absorption_of_a_small_sphere_in_water_um2_per_um3": {"400 to 700 nm": 20, "700 to 1350 nm": 2.0}, "mean_interband_ε2_from_800_to_2500_nm": 34}, "structure": {"cell": {"a": 3.216, "c": 22.717}, "sites": [["Mg", "6c", 0, 0, 0.2117], ["In", "3a", 0, 0, 0], ["N", "3b", 0, 0, 0.5]], "relaxed_in": "r²SCAN", "starting_structure": "a calculated one from the Alexandria database"}, "ground_state": {"method": "r²SCAN", "program": "dft", "energy_above_hull_meV_per_atom": 46, "magnetic_order": "none"}, "notes_on_the_results": {"notes": ["A reflectance is a flat surface's at normal incidence, and the colour is that of its mirror reflection in daylight. They and ε are means over polarisations. The film is free-standing, and the sunlight is AM1.5G. The sphere is far smaller than the wavelength, and a value for a range is a mean over photon energy.", "The crystal is so anisotropic that the film is calculated from the whole tensor of ε, and not from its mean. The film's value is the daylight that passes through flat grains which are much wider than the wavelength, averaged over all their orientations, for unpolarised light that falls face on. A single crystal 10 nm thick would pass 29 to 49%, depending on its orientation. A film whose grains are far smaller than its thickness would pass 39%, by Bruggeman's effective medium. We haven't tested either model of the grains against a measured film, and grains of a size between them can give a value outside both.", "The free electrons' plasma energy is 5.12 eV (6.1 across c and 1.9 along c). The plasmon is given for light polarised across c, where the crystal conducts best. With the transitions between bands, the lowest plasmon lies at 5.37 eV, where that polarisation's ε₁ rises through zero and ε₂, with the free electrons' part, is 1.8. By axis, the lowest plasmons are: 5.37 eV across c and none under 8 eV (a zero at 0.46 eV is too damped) along c.", "Up to 8 eV, the mean ε₂ of the transitions between bands has local peaks of 61 at 0.8 eV and 9.7 at 3.2 eV. For light polarised across c, the ε₂ of the transitions between bands is already over 1 at 0.3 eV, the lowest energy that is looked at, so no onset is given. A clear window, in which it stays under 1 just above the plasmon, is looked for only where the plasmon lies under 5 eV.", "At 633 nm, by axis, ε is −17 + 5.0i across c and 12 + 2.0i along c. Depending on the polarisation, it reflects 88% across c and 32% along c, a contrast of 56 points.", "Between 0.5 and 5 eV, a small sphere of it in water absorbs with its most prominent peak at 4.07 eV, where its cross-section for each volume is 132 μm² per μm³ and ε is −2.8 + 2.2i for the polarisation that absorbs most. The sphere's plasmon needs ε₁ near −3.5 and a small ε₂.", "From 0.96 eV to 2.82 eV the crystal is hyperbolic: ε₁ is negative for one polarisation and positive for another, and in both larger in size than ε₂. The loss matters least at 1.84 eV, where ε is −20 + 5.8i across c and 12 + 2.0i along c. Its lower end is set by the negative ε₁, and just beyond it ε is −76 + 77i across c. Its upper end is set by the positive ε₁, and just beyond it ε is 17 + 17i along c."]}, "run_times": {"this_property": ["r²SCAN single point with independent-particle optics (4 atoms, 1,024 k-points, 21 empty bands): 21 min on 4 vCPUs (AMD EPYC)."]}}